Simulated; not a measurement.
{"formula": "Mn6Co5Ni", "space_group": "Immm", "property": "magnetic ground state among collinear orders", "method": {"name": "r²SCAN", "program": "dft", "known_error": "On metals of V to Ni other than oxides and halides in our tests, it told rightly whether a magnet has a net moment or is an antiferromagnet in 82 of 96, made strong magnets' net moments 14% too large on average, and gave moments to 13 of 22 that have no magnetic order. Its competing phases and elements may have used any of our builds. Put on one zero, their energies agreed within 0.13 meV per atom in nine of ten, but about one magnetic run in fifty ended in another state."}, "notes": ["The moments are spins alone, and a site's is that within a sphere whose radius is about 0.4 of its atom's shortest bond.", "A label such as Mn1 counts that element's sites, in the structure's order.", "The polarisation is averaged over about 0.1 eV.", "Moments that are too large can reverse the polarisation's sign, as they do in iron.", "r²SCAN puts the magnetic metals Cr, Fe and Co too low in energy beside many of their compounds, so one that has been made can seem unstable, most of all where that element is among its competing phases.", "In our tests r²SCAN made most magnetic metals' net moments too large, a few by over half. A weak moment can be several times too large, and even a large one may not be real.", "r²SCAN's large moments on Mn made several metals' volumes over 5% too large in our tests."], "caution": "Some of these results are doubtful; see the notes after them.", "values": {"magnetic_order": "ferromagnetic", "kind_of_order_is_decided_in_this_method": true, "net_moment_μB_per_formula_unit": 25.24, "magnetisation_T": 2.11, "site_moments_μB": {"Mn1": 3.17, "Mn2": 3.16, "Co1": 1.3, "Co2": 1.16, "Co3": 1.22, "Ni": 0.9}, "spin_polarisation_at_fermi_level_percent": 84, "list_of_orders": [{"order": "parallel spins", "energy_meV_per_magnetic_atom": 0}, {"order": "spins opposed in none of the Co2–Mn1 pairs at 2.46 Å, none of the Co1–Mn1 pairs at 2.46 Å, 1/3 of the Co2–Mn2 pairs at 2.47 Å and none of the Co3–Mn1 pairs at 2.47 Å (1.5 μB on Co)", "energy_meV_per_magnetic_atom": 49}, {"order": "spins opposed in none of the Co2–Mn1 pairs at 2.46 Å, half of the Co1–Mn1 pairs at 2.46 Å, 1/3 of the Co2–Mn2 pairs at 2.47 Å and none of the Co3–Mn1 pairs at 2.47 Å (1.5 μB on Co)", "energy_meV_per_magnetic_atom": 94}, {"order": "spins opposed in all of the Co2–Mn1 pairs at 2.46 Å, all of the Co1–Mn1 pairs at 2.46 Å, none of the Co2–Mn2 pairs at 2.47 Å and all of the Co3–Mn1 pairs at 2.47 Å", "energy_meV_per_magnetic_atom": 126}]}, "structure": {"cell": {"a": 4.037, "b": 5.711, "c": 12.104}, "sites": [["Mn", "4g", 0, 0.2462, 0], ["Mn", "8l", 0, 0.2519, 0.3319], ["Co", "2b", 0, 0.5, 0.5], ["Co", "4i", 0, 0, 0.1666], ["Co", "4j", 0.5, 0, 0.3351], ["Ni", "2c", 0.5, 0.5, 0]], "relaxed_in": "r²SCAN", "starting_structure": "a calculated one from the Alexandria database"}, "ground_state": {"method": "r²SCAN", "program": "dft", "energy_above_hull_meV_per_atom": 55}, "notes_on_the_results": {"notes": ["By their coarse meshes of k-points, the list's energies can be several meV off.", "This is the lowest state found from 38 collinear starts. The list's distances and energies, per Mn or Co or Ni atom, are from rougher runs with fewer k-points, on the structure relaxed from parallel spins. With the two compared states relaxed and with the full k-points, the best other state lies 34 meV per Mn or Co or Ni atom higher. The list leaves out further states, from +130 up.", "The best other state, which lay at +49 meV per Mn or Co or Ni atom in the rougher runs, has relaxed into a structure that differs from the ground state's by a strain of up to 3.2% and shifts of up to 0.05 Å. A start with parallel spins that is relaxed from there reaches no clearly lower form."]}}